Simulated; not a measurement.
{"formula": "Ca2MnHfO6", "space_group": "P2_1/c", "property": "magnetic ground state among collinear orders", "method": {"name": "r²SCAN+U (U = 1.7 eV on Mn)", "program": "dft", "known_error": "On oxides and halides with a U in our tests, it told rightly whether a magnet has a net moment or is an antiferromagnet in 158 of 184, missed measured ordered moments by 0.3 μB on average, and gave an order to 10 of 11 that really have none. Its competing phases and elements may have used one too. Put on one zero, their energies agreed within 0.13 meV per atom in nine of ten, but about one magnetic run in fifty ended in another state."}, "notes": ["The moments are spins alone, and a site's is that within a sphere whose radius is about 0.4 of its atom's shortest bond.", "The values with spin–orbit coupling rest on a further run, with no atom moved and the spins started along c. All the others leave it out.", "In our tests on oxides, the gap in r²SCAN with a U missed measured ones by 0.5 eV on average, and was about as often too wide as too narrow."], "caution": "Some of these results are doubtful; see the notes after them.", "values": {"magnetic_order": "antiferromagnetic", "kind_of_order_is_decided_in_this_method": true, "net_moment_μB_per_formula_unit": 0.0, "site_moments_μB": {"Mn": [2.6, -2.6]}, "with_spin_orbit": {"sizes_of_spin_moments_μB": {"Mn": 2.6}}, "without_it_on_the_same_k_points": {"sizes_of_spin_moments_μB": {"Mn": 2.6}}, "list_of_orders": [{"order": "the ground state's order (spins opposed in none of the Mn–Mn pairs at 5.41 Å, all at 5.44 Å, all at 5.47 Å and none at 5.51 Å)", "energy_meV_per_magnetic_atom": -5.5}, {"order": "spins opposed in all of the Mn–Mn pairs at 5.41 Å, half at 5.44 Å, half at 5.47 Å and all at 5.51 Å", "energy_meV_per_magnetic_atom": -5.3}, {"order": "spins opposed in none of the Mn–Mn pairs at 5.41 Å, half at 5.44 Å, half at 5.47 Å and all at 5.51 Å", "energy_meV_per_magnetic_atom": -4.7}, {"order": "spins opposed in all of the Mn–Mn pairs at 5.41 Å, all at 5.44 Å, none at 5.47 Å and none at 5.51 Å", "energy_meV_per_magnetic_atom": -4.6}, {"order": "parallel spins", "energy_meV_per_magnetic_atom": 0}]}, "structure": {"cell": {"a": 5.414, "b": 5.51, "c": 9.392, "beta": 124.86}, "sites": [["Ca", "4e", 0.2388, 0.0438, 0.7489], ["Mn", "2a", 0, 0, 0], ["Hf", "2d", 0.5, 0, 0.5], ["O", "4e", 0.1525, 0.2178, 0.4564], ["O", "4e", 0.2385, 0.6993, 0.4566], ["O", "4e", 0.3222, 0.0228, 0.2394]], "relaxed_in": "r²SCAN+U (U = 1.7 eV on Mn)", "starting_structure": "a calculated one from the Alexandria database"}, "ground_state": {"method": "r²SCAN+U", "program": "dft", "energy_above_hull_meV_per_atom": 5}, "notes_on_the_results": {"notes": ["By their coarse meshes of k-points, the list's energies can be several meV off.", "Spins are parallel out to 5.41 Å, and opposed in all of the Mn–Mn pairs at 5.44 Å and in all at 5.47 Å. The spins form alternating (001) layers, 3.9 Å apart.", "This is the lowest state found from nine collinear starts. The list's distances and energies, per Mn, are from rougher runs with fewer k-points, on the structure relaxed from parallel spins. With the full k-points, and relaxed only where that promised a gain, this state lies 5.5 meV per Mn below parallel spins. Relaxing this order promised next to no gain, so its structure is the one to which the parallel start relaxed. In rougher runs, whose k-points may differ, another magnetic order has nearly the lowest one's energy, and a gap in r²SCAN+U that is about 0.3 eV wider. The list leaves out further states, from −4.3 up."]}}